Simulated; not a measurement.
{"material": "amorphous Sm₀.₉Nb₀.₁O₁.₆ on GaN", "family": "amorphous insulators on GaN and silicon carbide", "design": {"channel": "GaN", "host": "Sm", "guest": "Nb", "share": 0.1, "nitrogen": 0}, "what": "one periodic stack of amorphous Sm₀.₉Nb₀.₁O₁.₆ and GaN(0001), with two interfaces", "formula": "Ga120Nb4Sm36H18N120O73", "method": "Quenched from the melt with the learned potential PET-MAD, and partly relaxed in r²SCAN (our DFT code) with the channel's inner planes held. The barriers use this stack's line-up, HSE06 edges for the channel, and dielectric-dependent PBE0 edges for the vibrating glass. The channel is two mirrored halves, whose backs are capped with hydrogen and face each other across a gap.", "check_against_measurements": {"summary": "Barriers for holes were compared with 18 photoemission values from three groups, mostly of simple oxides on GaN. A change of insulator within one group's values was 0.63 eV off, against 1.03 eV for predicting no change, but among the metal oxides alone it was hardly better than predicting no change. Barriers for electrons failed the same check (1.6 eV off, no better than no change), and oxynitrides, the interface's own dipole and the other properties are unchecked.", "properties": {"barrier for holes": {"bar": "missed, with an error in a change of 0.63 eV, where 0.5 was allowed and predicting no change gives 1.03", "least_change_taken_as_resolved": "0.65 eV"}}, "failed": {"barrier for electrons": "an error in a change of 1.63 eV, against a bar of 0.50 and 1.60 for predicting no change"}}, "known_limit": "Against 12 measured cases on GaN and SiC, ten of this method's conduction edges were within about 0.8 eV, as often high as low. MgO's was about 3 eV too low, and that of an oxide of Al and Ti 1.5 eV too high. So a change in the barrier for electrons between insulators was no better than predicting none. Where our DFT code holds a lanthanide's 4f shell in the core, it uses pslibrary's PAW files with an added f projector. That projector was set by agreement with VASP, so a repeat in VASP isn't wholly independent.", "caveats": ["The learned potential treated Sm as Y. DFT has Sm with its 4f shell in the core, so the edges leave out any 4f levels.", "By our own rule, a cell is partly crystallised if its cations' strongest Bragg peak is over half a perfect crystal's. Glassy ones have 0.15 to 0.4 of it, and some lie between.", "The hybrid's gaps of these glasses can miss those of real films by about 2 eV either way. Silica's is 9.9 eV against a measured 8.9 (Afanas'ev and Stesmans, 2000), and MgO's barriers on GaN are 2.3 eV for holes and 0.1 for electrons, against a measured 1.2 and 2.8 (Supardan and colleagues, 2019)."], "quench_ps": 13.8, "partly_crystallised": false, "strongest_bragg_peak_of_the_cations": 0.244, "barriers_ev": {"electrons": 0.936, "holes": 1.301}, "r2scan_gap_at_one_k_point_ev": 2.37, "largest_force_left_ev_angstrom": 0.292, "structure_from_learned_potential": {"lattice_angstrom": [[9.567, 5.524, 0.0], [-9.567, 5.524, 0.0], [0.0, 0.0, 47.878]], "sites_fractional": [["Ga", 0.0054, 0.5079, 0.5862], ["Ga", 0.1662, 0.8392, 0.5846], ["Ga", 0.9978, 0.9987, 0.5872], ["Ga", 0.1701, 0.3354, 0.5867], ["Ga", 0.3361, 0.6751, 0.585], ["Ga", 0.3368, 0.1709, 0.5869], ["Ga", 0.5029, 0.5092, 0.5872], ["Ga", 0.6667, 0.8405, 0.5845], ["Ga", 0.5086, 0.0082, 0.5852], ["Ga", 0.6703, 0.3391, 0.5868], ["Ga", 0.8341, 0.6702, 0.5848], ["Ga", 0.8347, 0.1671, 0.5863], ["N", 0.1681, 0.6722, 0.5718], ["N", 0.3385, 0.0055, 0.573], ["N", 0.168, 0.1676, 0.5733], ["N", 0.335, 0.5052, 0.5732], ["N", 0.5014, 0.8393, 0.5714], ["N", 0.5027, 0.3401, 0.5736], ["N", 0.6677, 0.6729, 0.5724], ["N", 0.8354, 0.004, 0.5721], ["N", 0.6722, 0.1743, 0.5723], ["N", 0.8366, 0.5035, 0.5726], ["N", 0.9997, 0.8362, 0.5716], ["N", 0.0022, 0.3367, 0.5739], ["Ga", 0.1665, 0.6671, 0.5315], ["Ga", 0.3342, 0.0011, 0.532], ["Ga", 0.1667, 0.1664, 0.5324], ["Ga", 0.3337, 0.5004, 0.5322], ["Ga", 0.5001, 0.834, 0.5312], ["Ga", 0.5004, 0.3343, 0.5325], ["Ga", 0.6664, 0.6671, 0.5318], ["Ga", 0.8342, 0.0007, 0.5317], ["Ga", 0.6677, 0.1679, 0.5318], ["Ga", 0.8338, 0.5001, 0.532], ["Ga", 0.9998, 0.834, 0.5315], ["Ga", 0.0003, 0.3337, 0.5325], ["N", 0.0, 0.5, 0.5184], ["N", 0.1667, 0.8333, 0.5184], ["N", 0.0, 0.0, 0.5184], ["N", 0.1667, 0.3333, 0.5184], ["N", 0.3333, 0.6667, 0.5184], ["N", 0.3333, 0.1667, 0.5184], ["N", 0.5, 0.5, 0.5184], ["N", 0.6667, 0.8333, 0.5184], ["N", 0.5, 0.0, 0.5184], ["N", 0.6667, 0.3333, 0.5184], ["N", 0.8333, 0.6667, 0.5184], ["N", 0.8333, 0.1667, 0.5184], ["Ga", 0.0, 0.5, 0.4775], ["Ga", 0.1667, 0.8333, 0.4775], ["Ga", 0.0, 0.0, 0.4775], ["Ga", 0.1667, 0.3333, 0.4775], ["Ga", 0.3333, 0.6667, 0.4775], ["Ga", 0.3333, 0.1667, 0.4775], ["Ga", 0.5, 0.5, 0.4775], ["Ga", 0.6667, 0.8333, 0.4775], ["Ga", 0.5, 0.0, 0.4775], ["Ga", 0.6667, 0.3333, 0.4775], ["Ga", 0.8333, 0.6667, 0.4775], ["Ga", 0.8333, 0.1667, 0.4775], ["N", 0.1667, 0.6667, 0.4642], ["N", 0.3333, 1.0, 0.4642], ["N", 0.1667, 0.1667, 0.4642], ["N", 0.3333, 0.5, 0.4642], ["N", 0.5, 0.8333, 0.4642], ["N", 0.5, 0.3333, 0.4642], ["N", 0.6667, 0.6667, 0.4642], ["N", 0.8333, 1.0, 0.4642], ["N", 0.6667, 0.1667, 0.4642], ["N", 0.8333, 0.5, 0.4642], ["N", 0.0, 0.8333, 0.4642], ["N", 1.0, 0.3333, 0.4642], ["Ga", 0.1667, 0.6667, 0.4233], ["Ga", 0.3333, 1.0, 0.4233], ["Ga", 0.1667, 0.1667, 0.4233], ["Ga", 0.3333, 0.5, 0.4233], ["Ga", 0.5, 0.8333, 0.4233], ["Ga", 0.5, 0.3333, 0.4233], ["Ga", 0.6667, 0.6667, 0.4233], ["Ga", 0.8333, 1.0, 0.4233], ["Ga", 0.6667, 0.1667, 0.4233], ["Ga", 0.8333, 0.5, 0.4233], ["Ga", 0.0, 0.8333, 0.4233], ["Ga", 1.0, 0.3333, 0.4233], ["N", 0.0, 0.5, 0.4099], ["N", 0.1667, 0.8333, 0.4099], ["N", 0.0, 0.0, 0.4099], ["N", 0.1667, 0.3333, 0.4099], ["N", 0.3333, 0.6667, 0.4099], ["N", 0.3333, 0.1667, 0.4099], ["N", 0.5, 0.5, 0.4099], ["N", 0.6667, 0.8333, 0.4099], ["N", 0.5, 0.0, 0.4099], ["N", 0.6667, 0.3333, 0.4099], ["N", 0.8333, 0.6667, 0.4099], ["N", 0.8333, 0.1667, 0.4099], ["Ga", 0.0, 0.5, 0.369], ["Ga", 0.1667, 0.8333, 0.369], ["Ga", 0.0, 0.0, 0.369], ["Ga", 0.1667, 0.3333, 0.369], ["Ga", 0.3333, 0.6667, 0.369], ["Ga", 0.3333, 0.1667, 0.369], ["Ga", 0.5, 0.5, 0.369], ["Ga", 0.6667, 0.8333, 0.369], ["Ga", 0.5, 0.0, 0.369], ["Ga", 0.6667, 0.3333, 0.369], ["Ga", 0.8333, 0.6667, 0.369], ["Ga", 0.8333, 0.1667, 0.369], ["N", 0.1667, 0.6667, 0.3557], ["N", 0.3333, 1.0, 0.3557], ["N", 0.1667, 0.1667, 0.3557], ["N", 0.3333, 0.5, 0.3557], ["N", 0.5, 0.8333, 0.3557], ["N", 0.5, 0.3333, 0.3557], ["N", 0.6667, 0.6667, 0.3557], ["N", 0.8333, 1.0, 0.3557], ["N", 0.6667, 0.1667, 0.3557], ["N", 0.8333, 0.5, 0.3557], ["N", 0.0, 0.8333, 0.3557], ["N", 1.0, 0.3333, 0.3557], ["H", 0.3333, 1.0, 0.3344], ["H", 0.1667, 0.1667, 0.3344], ["H", 0.3333, 0.5, 0.3344], ["H", 0.5, 0.8333, 0.3344], ["H", 0.6667, 0.6667, 0.3344], ["H", 0.6667, 0.1667, 0.3344], ["H", 0.8333, 0.5, 0.3344], ["H", 0.0, 0.8333, 0.3344], ["H", 1.0, 0.3333, 0.3344], ["Ga", 0.0015, 0.499, 1.0], ["Ga", 0.1642, 0.8302, 0.9962], ["Ga", 0.9986, 0.9986, 0.0072], ["Ga", 0.1675, 0.3333, 0.0005], ["Ga", 0.3297, 0.6646, 0.9989], ["Ga", 0.3318, 0.1624, 0.9978], ["Ga", 0.4992, 0.5013, 0.9992], ["Ga", 0.6604, 0.8328, 0.999], ["Ga", 0.4941, 0.9974, 0.999], ["Ga", 0.6689, 0.336, 0.0002], ["Ga", 0.8317, 0.6677, 0.0005], ["Ga", 0.8319, 0.166, 0.0012], ["N", 0.1651, 0.6671, 0.0128], ["N", 0.3284, 0.9967, 0.0126], ["N", 0.1674, 0.1655, 0.0133], ["N", 0.3332, 0.5, 0.0135], ["N", 0.4957, 0.8329, 0.0133], ["N", 0.4982, 0.3323, 0.0123], ["N", 0.6647, 0.668, 0.0133], ["N", 0.8301, 0.9972, 0.0137], ["N", 0.6629, 0.1654, 0.0131], ["N", 0.8343, 0.5015, 0.0136], ["N", 0.0003, 0.8323, 0.0135], ["N", 0.9999, 0.3316, 0.0141], ["Ga", 0.167, 0.6673, 0.0535], ["Ga", 0.3324, 0.9992, 0.0532], ["Ga", 0.1692, 0.1685, 0.0547], ["Ga", 0.3341, 0.501, 0.054], ["Ga", 0.4989, 0.8332, 0.0538], ["Ga", 0.4997, 0.3333, 0.0535], ["Ga", 0.6661, 0.6667, 0.0539], ["Ga", 0.831, 0.9992, 0.055], ["Ga", 0.6652, 0.1662, 0.0539], ["Ga", 0.8337, 0.4999, 0.0541], ["Ga", 0.0009, 0.8313, 0.0546], ["Ga", 0.0004, 0.3337, 0.0544], ["N", 0.0, 0.5, 0.0676], ["N", 0.1667, 0.8333, 0.0676], ["N", 0.0, 0.0, 0.0676], ["N", 0.1667, 0.3333, 0.0676], ["N", 0.3333, 0.6667, 0.0676], ["N", 0.3333, 0.1667, 0.0676], ["N", 0.5, 0.5, 0.0676], ["N", 0.6667, 0.8333, 0.0676], ["N", 0.5, 0.0, 0.0676], ["N", 0.6667, 0.3333, 0.0676], ["N", 0.8333, 0.6667, 0.0676], ["N", 0.8333, 0.1667, 0.0676], ["Ga", 0.0, 0.5, 0.1085], ["Ga", 0.1667, 0.8333, 0.1085], ["Ga", 0.0, 0.0, 0.1085], ["Ga", 0.1667, 0.3333, 0.1085], ["Ga", 0.3333, 0.6667, 0.1085], ["Ga", 0.3333, 0.1667, 0.1085], ["Ga", 0.5, 0.5, 0.1085], ["Ga", 0.6667, 0.8333, 0.1085], ["Ga", 0.5, 0.0, 0.1085], ["Ga", 0.6667, 0.3333, 0.1085], ["Ga", 0.8333, 0.6667, 0.1085], ["Ga", 0.8333, 0.1667, 0.1085], ["N", 0.1667, 0.6667, 0.1219], ["N", 0.3333, 1.0, 0.1219], ["N", 0.1667, 0.1667, 0.1219], ["N", 0.3333, 0.5, 0.1219], ["N", 0.5, 0.8333, 0.1219], ["N", 0.5, 0.3333, 0.1219], ["N", 0.6667, 0.6667, 0.1219], ["N", 0.8333, 1.0, 0.1219], ["N", 0.6667, 0.1667, 0.1219], ["N", 0.8333, 0.5, 0.1219], ["N", 0.0, 0.8333, 0.1219], ["N", 1.0, 0.3333, 0.1219], ["Ga", 0.1667, 0.6667, 0.1627], ["Ga", 0.3333, 1.0, 0.1627], ["Ga", 0.1667, 0.1667, 0.1627], ["Ga", 0.3333, 0.5, 0.1627], ["Ga", 0.5, 0.8333, 0.1627], ["Ga", 0.5, 0.3333, 0.1627], ["Ga", 0.6667, 0.6667, 0.1627], ["Ga", 0.8333, 1.0, 0.1627], ["Ga", 0.6667, 0.1667, 0.1627], ["Ga", 0.8333, 0.5, 0.1627], ["Ga", 0.0, 0.8333, 0.1627], ["Ga", 1.0, 0.3333, 0.1627], ["N", 0.0, 0.5, 0.1761], ["N", 0.1667, 0.8333, 0.1761], ["N", 0.0, 0.0, 0.1761], ["N", 0.1667, 0.3333, 0.1761], ["N", 0.3333, 0.6667, 0.1761], ["N", 0.3333, 0.1667, 0.1761], ["N", 0.5, 0.5, 0.1761], ["N", 0.6667, 0.8333, 0.1761], ["N", 0.5, 0.0, 0.1761], ["N", 0.6667, 0.3333, 0.1761], ["N", 0.8333, 0.6667, 0.1761], ["N", 0.8333, 0.1667, 0.1761], ["Ga", 0.0, 0.5, 0.217], ["Ga", 0.1667, 0.8333, 0.217], ["Ga", 0.0, 0.0, 0.217], ["Ga", 0.1667, 0.3333, 0.217], ["Ga", 0.3333, 0.6667, 0.217], ["Ga", 0.3333, 0.1667, 0.217], ["Ga", 0.5, 0.5, 0.217], ["Ga", 0.6667, 0.8333, 0.217], ["Ga", 0.5, 0.0, 0.217], ["Ga", 0.6667, 0.3333, 0.217], ["Ga", 0.8333, 0.6667, 0.217], ["Ga", 0.8333, 0.1667, 0.217], ["N", 0.1667, 0.6667, 0.2304], ["N", 0.3333, 1.0, 0.2304], ["N", 0.1667, 0.1667, 0.2304], ["N", 0.3333, 0.5, 0.2304], ["N", 0.5, 0.8333, 0.2304], ["N", 0.5, 0.3333, 0.2304], ["N", 0.6667, 0.6667, 0.2304], ["N", 0.8333, 1.0, 0.2304], ["N", 0.6667, 0.1667, 0.2304], ["N", 0.8333, 0.5, 0.2304], ["N", 0.0, 0.8333, 0.2304], ["N", 1.0, 0.3333, 0.2304], ["H", 0.3333, 1.0, 0.2517], ["H", 0.1667, 0.1667, 0.2517], ["H", 0.3333, 0.5, 0.2517], ["H", 0.5, 0.8333, 0.2517], ["H", 0.6667, 0.6667, 0.2517], ["H", 0.6667, 0.1667, 0.2517], ["H", 0.8333, 0.5, 0.2517], ["H", 0.0, 0.8333, 0.2517], ["H", 1.0, 0.3333, 0.2517], ["O", 0.8127, 0.833, 0.8991], ["Sm", 0.0129, 0.4517, 0.8747], ["Sm", 1.0, 0.3101, 0.9386], ["O", 0.1126, 0.4229, 0.7788], ["Sm", 0.5027, 0.3288, 0.9357], ["O", 0.8298, 0.159, 0.9633], ["O", 0.1728, 0.3299, 0.9625], ["Sm", 0.0503, 0.2282, 0.7543], ["O", 0.521, 0.5309, 0.6259], ["O", 0.7683, 0.9317, 0.6738], ["O", 0.365, 0.3488, 0.9069], ["O", 0.3683, 0.2917, 0.6845], ["Nb", 0.8135, 0.9958, 0.8881], ["Sm", 0.8496, 0.3385, 0.6485], ["Sm", 0.0377, 0.9226, 0.7885], ["O", 0.8853, 0.752, 0.6811], ["O", 0.2661, 0.3173, 0.7375], ["Sm", 0.1752, 0.3698, 0.8207], ["O", 0.1525, 0.0067, 0.8946], ["O", 0.1839, 0.7112, 0.677], ["O", 0.2984, 0.8218, 0.7867], ["O", 0.4368, 0.1711, 0.7645], ["Sm", 0.4305, 0.4851, 0.7117], ["Sm", 0.6894, 0.6995, 0.9359], ["O", 0.9959, 0.4823, 0.9619], ["O", 0.4694, 0.678, 0.7443], ["O", 0.8125, 0.8438, 0.7941], ["Sm", 0.7295, 0.1408, 0.7201], ["O", 0.6766, 0.3426, 0.6254], ["O", 0.8423, 0.0417, 0.7346], ["O", 0.9122, 0.3274, 0.7373], ["Sm", 0.3237, 0.4908, 0.9343], ["O", 0.895, 0.5734, 0.7322], ["O", 0.8626, 0.3612, 0.9099], ["O", 0.9603, 0.68, 0.792], ["Sm", 0.1546, 0.1466, 0.6472], ["O", 0.5359, 0.4874, 0.7865], ["O", 0.3295, 0.6558, 0.9607], ["O", 0.5115, 0.1642, 0.909], ["O", 0.1838, 0.6358, 0.7392], ["Nb", 0.566, 0.3643, 0.7663], ["O", 0.1219, 0.0403, 0.6874], ["O", 0.3169, 0.3633, 0.8516], ["O", 0.7628, 0.7344, 0.7292], ["O", 0.1513, 0.4206, 0.9021], ["O", 0.3437, 0.1795, 0.6258], ["Sm", 0.2192, 0.783, 0.8318], ["Sm", 0.9898, 0.8366, 0.869], ["O", 0.5041, 0.8979, 0.6747], ["Sm", 0.5152, 0.3598, 0.6484], ["O", 0.5006, 0.6559, 0.9084], ["Sm", 0.0342, 0.5146, 0.7059], ["Sm", 0.5256, 0.5183, 0.8767], ["O", 0.246, 0.5962, 0.8227], ["O", 0.6465, 0.8339, 0.9611], ["O", 0.3445, 0.5832, 0.6882], ["Sm", 0.7518, 0.628, 0.8075], ["Sm", 0.863, 0.528, 0.9371], ["O", 0.1807, 0.336, 0.6253], ["Sm", 0.6702, 0.1617, 0.9378], ["Nb", 0.7788, 0.598, 0.7067], ["O", 0.8333, 0.6738, 0.9624], ["Sm", 0.34, 0.8688, 0.6447], ["O", 0.532, 0.0131, 0.624], ["Sm", 0.2156, 0.5154, 0.6496], ["Sm", 0.9996, 0.6941, 0.6492], ["O", 0.4891, 0.9976, 0.96], ["Sm", 0.923, 0.9345, 0.7072], ["Sm", 0.4852, 0.0136, 0.7889], ["O", 0.7121, 0.6257, 0.8495], ["O", 0.3331, 0.6973, 0.623], ["Sm", 0.3002, 0.6331, 0.7758], ["O", 0.9604, 0.143, 0.9063], ["O", 0.8158, 0.1495, 0.6256], ["O", 0.1044, 0.9012, 0.8297], ["O", 0.6859, 0.3476, 0.9607], ["O", 0.7281, 0.3942, 0.7833], ["O", 0.657, 0.8569, 0.6232], ["Sm", 0.2769, 0.9827, 0.9286], ["O", 0.9825, 0.2953, 0.8423], ["O", 0.8303, 0.6703, 0.6231], ["Sm", 0.8488, 0.0657, 0.8217], ["O", 0.6175, 0.5474, 0.6814], ["O", 0.7078, 0.0186, 0.8576], ["O", 0.3352, 0.1582, 0.9597], ["O", 0.4253, 0.9826, 0.8337], ["Sm", 0.3791, 0.7679, 0.7115], ["Sm", 0.5191, 0.0267, 0.8754], ["O", 0.5444, 0.9649, 0.7391], ["O", 0.989, 0.9903, 0.6249], ["O", 0.6597, 0.9963, 0.9097], ["O", 0.8541, 0.503, 0.6795], ["O", 0.1613, 0.8482, 0.623], ["O", 0.1532, 0.83, 0.9586], ["O", 0.0183, 0.5215, 0.6254], ["O", 0.0324, 0.3766, 0.6749], ["O", 0.047, 0.1464, 0.7963], ["O", 0.6019, 0.4264, 0.7294], ["Nb", 0.6725, 0.0005, 0.6507], ["O", 0.5041, 0.505, 0.9604], ["Sm", 0.1742, 0.2152, 0.8839], ["Sm", 0.6768, 0.8606, 0.7588], ["Sm", 0.7049, 0.7229, 0.6483], ["O", 0.6746, 0.0031, 0.7915], ["O", 0.9444, 0.014, 0.8576], ["O", 0.3606, 0.8714, 0.901], ["Sm", 0.9613, 0.5076, 0.7699], ["Sm", 0.2733, 0.1424, 0.7202], ["O", 0.6738, 0.5159, 0.9116], ["Sm", 0.4702, 0.8218, 0.9335], ["O", 0.7127, 0.161, 0.6758], ["O", 0.051, 0.6654, 0.8667], ["O", 0.0819, 0.0182, 0.745]]}, "structure_after_r2scan": {"lattice_angstrom": [[9.567, 5.524, 0.0], [-9.567, 5.524, 0.0], [0.0, 0.0, 47.878]], "sites_fractional": [["Ga", 0.006, 0.5042, 0.5853], ["Ga", 0.1648, 0.8347, 0.5834], ["Ga", 0.9955, 0.9929, 0.587], ["Ga", 0.1699, 0.332, 0.5859], ["Ga", 0.3353, 0.678, 0.5855], ["Ga", 0.3329, 0.1636, 0.5873], ["Ga", 0.4987, 0.5064, 0.5872], ["Ga", 0.6657, 0.8363, 0.5839], ["Ga", 0.5094, 0.0054, 0.5852], ["Ga", 0.6693, 0.3358, 0.5862], ["Ga", 0.833, 0.6655, 0.584], ["Ga", 0.8338, 0.1616, 0.5854], ["N", 0.167, 0.6692, 0.5711], ["N", 0.3388, 0.0022, 0.5729], ["N", 0.1662, 0.1625, 0.5733], ["N", 0.3332, 0.506, 0.5733], ["N", 0.502, 0.8378, 0.5712], ["N", 0.499, 0.3362, 0.5743], ["N", 0.6655, 0.6682, 0.5724], ["N", 0.8343, 0.999, 0.5717], ["N", 0.6722, 0.1714, 0.5721], ["N", 0.8362, 0.4995, 0.5721], ["N", 0.9976, 0.8322, 0.5711], ["N", 0.0012, 0.3322, 0.5735], ["Ga", 0.1667, 0.6667, 0.5311], ["Ga", 0.3347, 0.001, 0.5319], ["Ga", 0.1664, 0.1655, 0.5324], ["Ga", 0.3336, 0.5011, 0.5323], ["Ga", 0.4999, 0.8338, 0.5311], ["Ga", 0.4995, 0.3338, 0.5327], ["Ga", 0.6662, 0.6666, 0.5317], ["Ga", 0.8341, 0.0001, 0.5315], ["Ga", 0.6675, 0.1675, 0.5317], ["Ga", 0.8338, 0.4996, 0.5317], ["Ga", 0.9994, 0.8336, 0.5312], ["Ga", 0.0001, 0.3331, 0.5322], ["N", 0.0, 0.5, 0.5184], ["N", 0.1667, 0.8333, 0.5184], ["N", 0.0, 0.0, 0.5184], ["N", 0.1667, 0.3333, 0.5184], ["N", 0.3333, 0.6667, 0.5184], ["N", 0.3333, 0.1667, 0.5184], ["N", 0.5, 0.5, 0.5184], ["N", 0.6667, 0.8333, 0.5184], ["N", 0.5, 0.0, 0.5184], ["N", 0.6667, 0.3333, 0.5184], ["N", 0.8333, 0.6667, 0.5184], ["N", 0.8333, 0.1667, 0.5184], ["Ga", 0.0, 0.5, 0.4775], ["Ga", 0.1667, 0.8333, 0.4775], ["Ga", 0.0, 0.0, 0.4775], ["Ga", 0.1667, 0.3333, 0.4775], ["Ga", 0.3333, 0.6667, 0.4775], ["Ga", 0.3333, 0.1667, 0.4775], ["Ga", 0.5, 0.5, 0.4775], ["Ga", 0.6667, 0.8333, 0.4775], ["Ga", 0.5, 0.0, 0.4775], ["Ga", 0.6667, 0.3333, 0.4775], ["Ga", 0.8333, 0.6667, 0.4775], ["Ga", 0.8333, 0.1667, 0.4775], ["N", 0.1667, 0.6667, 0.4642], ["N", 0.3333, 1.0, 0.4642], ["N", 0.1667, 0.1667, 0.4642], ["N", 0.3333, 0.5, 0.4642], ["N", 0.5, 0.8333, 0.4642], ["N", 0.5, 0.3333, 0.4642], ["N", 0.6667, 0.6667, 0.4642], ["N", 0.8333, 1.0, 0.4642], ["N", 0.6667, 0.1667, 0.4642], ["N", 0.8333, 0.5, 0.4642], ["N", 0.0, 0.8333, 0.4642], ["N", 1.0, 0.3333, 0.4642], ["Ga", 0.1667, 0.6667, 0.4233], ["Ga", 0.3333, 1.0, 0.4233], ["Ga", 0.1667, 0.1667, 0.4233], ["Ga", 0.3333, 0.5, 0.4233], ["Ga", 0.5, 0.8333, 0.4233], ["Ga", 0.5, 0.3333, 0.4233], ["Ga", 0.6667, 0.6667, 0.4233], ["Ga", 0.8333, 1.0, 0.4233], ["Ga", 0.6667, 0.1667, 0.4233], ["Ga", 0.8333, 0.5, 0.4233], ["Ga", 0.0, 0.8333, 0.4233], ["Ga", 1.0, 0.3333, 0.4233], ["N", 0.0, 0.5, 0.4099], ["N", 0.1667, 0.8333, 0.4099], ["N", 0.0, 0.0, 0.4099], ["N", 0.1667, 0.3333, 0.4099], ["N", 0.3333, 0.6667, 0.4099], ["N", 0.3333, 0.1667, 0.4099], ["N", 0.5, 0.5, 0.4099], ["N", 0.6667, 0.8333, 0.4099], ["N", 0.5, 0.0, 0.4099], ["N", 0.6667, 0.3333, 0.4099], ["N", 0.8333, 0.6667, 0.4099], ["N", 0.8333, 0.1667, 0.4099], ["Ga", 0.0, 0.5, 0.369], ["Ga", 0.1667, 0.8333, 0.369], ["Ga", 0.0, 0.0, 0.369], ["Ga", 0.1667, 0.3333, 0.369], ["Ga", 0.3333, 0.6667, 0.369], ["Ga", 0.3333, 0.1667, 0.369], ["Ga", 0.5, 0.5, 0.369], ["Ga", 0.6667, 0.8333, 0.369], ["Ga", 0.5, 0.0, 0.369], ["Ga", 0.6667, 0.3333, 0.369], ["Ga", 0.8333, 0.6667, 0.369], ["Ga", 0.8333, 0.1667, 0.369], ["N", 0.1667, 0.6667, 0.3557], ["N", 0.3333, 1.0, 0.3557], ["N", 0.1667, 0.1667, 0.3557], ["N", 0.3333, 0.5, 0.3557], ["N", 0.5, 0.8333, 0.3557], ["N", 0.5, 0.3333, 0.3557], ["N", 0.6667, 0.6667, 0.3557], ["N", 0.8333, 1.0, 0.3557], ["N", 0.6667, 0.1667, 0.3557], ["N", 0.8333, 0.5, 0.3557], ["N", 0.0, 0.8333, 0.3557], ["N", 1.0, 0.3333, 0.3557], ["H", 0.3333, 1.0, 0.3344], ["H", 0.1667, 0.1667, 0.3344], ["H", 0.3333, 0.5, 0.3344], ["H", 0.5, 0.8333, 0.3344], ["H", 0.6667, 0.6667, 0.3344], ["H", 0.6667, 0.1667, 0.3344], ["H", 0.8333, 0.5, 0.3344], ["H", 0.0, 0.8333, 0.3344], ["H", 1.0, 0.3333, 0.3344], ["Ga", 0.0023, 0.4975, 0.9999], ["Ga", 0.1649, 0.8272, 0.9957], ["Ga", 0.9998, 0.9974, 0.0077], ["Ga", 0.17, 0.3315, 0.0021], ["Ga", 0.331, 0.6641, 0.9992], ["Ga", 0.332, 0.1613, 0.9986], ["Ga", 0.5018, 0.5013, 0.0007], ["Ga", 0.6603, 0.8334, 0.9996], ["Ga", 0.4926, 0.9938, 0.9995], ["Ga", 0.6729, 0.3358, 0.0009], ["Ga", 0.8352, 0.665, 0.0007], ["Ga", 0.8343, 0.1624, 0.0029], ["N", 0.1661, 0.6656, 0.0129], ["N", 0.3277, 0.9943, 0.0127], ["N", 0.1685, 0.1634, 0.0144], ["N", 0.3355, 0.5004, 0.014], ["N", 0.4955, 0.8312, 0.0139], ["N", 0.5006, 0.3313, 0.0126], ["N", 0.6688, 0.669, 0.0132], ["N", 0.8308, 0.9935, 0.0149], ["N", 0.6639, 0.1625, 0.0131], ["N", 0.8374, 0.5006, 0.0142], ["N", 0.003, 0.8316, 0.0133], ["N", 0.0017, 0.3309, 0.0144], ["Ga", 0.167, 0.6672, 0.0534], ["Ga", 0.332, 0.9985, 0.0533], ["Ga", 0.169, 0.1679, 0.0552], ["Ga", 0.3343, 0.5014, 0.0543], ["Ga", 0.4988, 0.833, 0.0541], ["Ga", 0.4999, 0.333, 0.0536], ["Ga", 0.667, 0.6673, 0.0539], ["Ga", 0.8312, 0.9986, 0.0555], ["Ga", 0.6649, 0.1657, 0.0541], ["Ga", 0.8342, 0.4999, 0.0544], ["Ga", 0.0013, 0.831, 0.0545], ["Ga", 0.0006, 0.3342, 0.0546], ["N", 0.0, 0.5, 0.0676], ["N", 0.1667, 0.8333, 0.0676], ["N", 0.0, 0.0, 0.0676], ["N", 0.1667, 0.3333, 0.0676], ["N", 0.3333, 0.6667, 0.0676], ["N", 0.3333, 0.1667, 0.0676], ["N", 0.5, 0.5, 0.0676], ["N", 0.6667, 0.8333, 0.0676], ["N", 0.5, 0.0, 0.0676], ["N", 0.6667, 0.3333, 0.0676], ["N", 0.8333, 0.6667, 0.0676], ["N", 0.8333, 0.1667, 0.0676], ["Ga", 0.0, 0.5, 0.1085], ["Ga", 0.1667, 0.8333, 0.1085], ["Ga", 0.0, 0.0, 0.1085], ["Ga", 0.1667, 0.3333, 0.1085], ["Ga", 0.3333, 0.6667, 0.1085], ["Ga", 0.3333, 0.1667, 0.1085], ["Ga", 0.5, 0.5, 0.1085], ["Ga", 0.6667, 0.8333, 0.1085], ["Ga", 0.5, 0.0, 0.1085], ["Ga", 0.6667, 0.3333, 0.1085], ["Ga", 0.8333, 0.6667, 0.1085], ["Ga", 0.8333, 0.1667, 0.1085], ["N", 0.1667, 0.6667, 0.1219], ["N", 0.3333, 1.0, 0.1219], ["N", 0.1667, 0.1667, 0.1219], ["N", 0.3333, 0.5, 0.1219], ["N", 0.5, 0.8333, 0.1219], ["N", 0.5, 0.3333, 0.1219], ["N", 0.6667, 0.6667, 0.1219], ["N", 0.8333, 1.0, 0.1219], ["N", 0.6667, 0.1667, 0.1219], ["N", 0.8333, 0.5, 0.1219], ["N", 0.0, 0.8333, 0.1219], ["N", 1.0, 0.3333, 0.1219], ["Ga", 0.1667, 0.6667, 0.1627], ["Ga", 0.3333, 1.0, 0.1627], ["Ga", 0.1667, 0.1667, 0.1627], ["Ga", 0.3333, 0.5, 0.1627], ["Ga", 0.5, 0.8333, 0.1627], ["Ga", 0.5, 0.3333, 0.1627], ["Ga", 0.6667, 0.6667, 0.1627], ["Ga", 0.8333, 1.0, 0.1627], ["Ga", 0.6667, 0.1667, 0.1627], ["Ga", 0.8333, 0.5, 0.1627], ["Ga", 0.0, 0.8333, 0.1627], ["Ga", 1.0, 0.3333, 0.1627], ["N", 0.0, 0.5, 0.1761], ["N", 0.1667, 0.8333, 0.1761], ["N", 0.0, 0.0, 0.1761], ["N", 0.1667, 0.3333, 0.1761], ["N", 0.3333, 0.6667, 0.1761], ["N", 0.3333, 0.1667, 0.1761], ["N", 0.5, 0.5, 0.1761], ["N", 0.6667, 0.8333, 0.1761], ["N", 0.5, 0.0, 0.1761], ["N", 0.6667, 0.3333, 0.1761], ["N", 0.8333, 0.6667, 0.1761], ["N", 0.8333, 0.1667, 0.1761], ["Ga", 0.0, 0.5, 0.217], ["Ga", 0.1667, 0.8333, 0.217], ["Ga", 0.0, 0.0, 0.217], ["Ga", 0.1667, 0.3333, 0.217], ["Ga", 0.3333, 0.6667, 0.217], ["Ga", 0.3333, 0.1667, 0.217], ["Ga", 0.5, 0.5, 0.217], ["Ga", 0.6667, 0.8333, 0.217], ["Ga", 0.5, 0.0, 0.217], ["Ga", 0.6667, 0.3333, 0.217], ["Ga", 0.8333, 0.6667, 0.217], ["Ga", 0.8333, 0.1667, 0.217], ["N", 0.1667, 0.6667, 0.2304], ["N", 0.3333, 1.0, 0.2304], ["N", 0.1667, 0.1667, 0.2304], ["N", 0.3333, 0.5, 0.2304], ["N", 0.5, 0.8333, 0.2304], ["N", 0.5, 0.3333, 0.2304], ["N", 0.6667, 0.6667, 0.2304], ["N", 0.8333, 1.0, 0.2304], ["N", 0.6667, 0.1667, 0.2304], ["N", 0.8333, 0.5, 0.2304], ["N", 0.0, 0.8333, 0.2304], ["N", 1.0, 0.3333, 0.2304], ["H", 0.3333, 1.0, 0.2517], ["H", 0.1667, 0.1667, 0.2517], ["H", 0.3333, 0.5, 0.2517], ["H", 0.5, 0.8333, 0.2517], ["H", 0.6667, 0.6667, 0.2517], ["H", 0.6667, 0.1667, 0.2517], ["H", 0.8333, 0.5, 0.2517], ["H", 0.0, 0.8333, 0.2517], ["H", 1.0, 0.3333, 0.2517], ["O", 0.7972, 0.8294, 0.8989], ["Sm", 0.0108, 0.4287, 0.8745], ["Sm", 0.0048, 0.297, 0.9403], ["O", 0.1221, 0.4213, 0.7785], ["Sm", 0.5186, 0.3346, 0.9378], ["O", 0.838, 0.1384, 0.9656], ["O", 0.1819, 0.3193, 0.9646], ["Sm", 0.0731, 0.2158, 0.7535], ["O", 0.5035, 0.5248, 0.6263], ["O", 0.7838, 0.9344, 0.6732], ["O", 0.3746, 0.3454, 0.9062], ["O", 0.3504, 0.2859, 0.6855], ["Nb", 0.8191, 0.0001, 0.8862], ["Sm", 0.8529, 0.3259, 0.6467], ["Sm", 0.0926, 0.8955, 0.7895], ["O", 0.8767, 0.7254, 0.6817], ["O", 0.315, 0.3158, 0.7441], ["Sm", 0.2148, 0.3759, 0.8186], ["O", 0.1442, 0.9996, 0.8949], ["O", 0.1857, 0.7154, 0.6774], ["O", 0.2821, 0.8479, 0.7889], ["O", 0.4067, 0.1738, 0.7749], ["Sm", 0.4305, 0.4874, 0.7132], ["Sm", 0.6988, 0.7069, 0.9385], ["O", 0.0034, 0.478, 0.962], ["O", 0.4658, 0.7061, 0.7456], ["O", 0.8368, 0.8421, 0.796], ["Sm", 0.721, 0.1192, 0.72], ["O", 0.6732, 0.3354, 0.6245], ["O", 0.841, 0.0161, 0.7348], ["O", 0.9171, 0.3059, 0.7362], ["Sm", 0.3277, 0.4852, 0.9351], ["O", 0.8859, 0.5477, 0.7324], ["O", 0.8598, 0.3433, 0.9102], ["O", 0.9644, 0.6591, 0.7909], ["Sm", 0.1407, 0.1362, 0.6491], ["O", 0.5372, 0.5165, 0.7842], ["O", 0.3289, 0.6551, 0.9611], ["O", 0.5105, 0.1593, 0.9118], ["O", 0.1671, 0.6406, 0.742], ["Nb", 0.5306, 0.3608, 0.7673], ["O", 0.1489, 0.0042, 0.6862], ["O", 0.3583, 0.3654, 0.8496], ["O", 0.7556, 0.7063, 0.7293], ["O", 0.1569, 0.4129, 0.9019], ["O", 0.3322, 0.1539, 0.6268], ["Sm", 0.252, 0.7934, 0.8473], ["Sm", 0.9615, 0.8008, 0.8719], ["O", 0.5057, 0.8777, 0.6736], ["Sm", 0.5068, 0.3495, 0.6479], ["O", 0.5029, 0.6558, 0.9086], ["Sm", 0.0452, 0.498, 0.7056], ["Sm", 0.5427, 0.5225, 0.8772], ["O", 0.2448, 0.5996, 0.8274], ["O", 0.6405, 0.8402, 0.9619], ["O", 0.3006, 0.5608, 0.6947], ["Sm", 0.7593, 0.6163, 0.8069], ["Sm", 0.9112, 0.5593, 0.9319], ["O", 0.1879, 0.3305, 0.624], ["Sm", 0.6777, 0.1559, 0.9411], ["Nb", 0.77, 0.5657, 0.7067], ["O", 0.8477, 0.6715, 0.9627], ["Sm", 0.3404, 0.9006, 0.6459], ["O", 0.5393, 0.0167, 0.6238], ["Sm", 0.2351, 0.5207, 0.6483], ["Sm", 0.0011, 0.6839, 0.6487], ["O", 0.4804, 0.9895, 0.9607], ["Sm", 0.9384, 0.9158, 0.7078], ["Sm", 0.492, 0.0329, 0.7892], ["O", 0.7444, 0.6246, 0.8511], ["O", 0.3329, 0.7162, 0.6228], ["Sm", 0.2914, 0.6543, 0.7789], ["O", 0.9668, 0.1378, 0.9052], ["O", 0.8188, 0.1335, 0.6243], ["O", 0.1014, 0.862, 0.8347], ["O", 0.6998, 0.3472, 0.9625], ["O", 0.6948, 0.3817, 0.7846], ["O", 0.651, 0.8461, 0.6226], ["Sm", 0.2753, 0.9858, 0.9281], ["O", 0.0355, 0.2767, 0.8456], ["O", 0.8209, 0.6506, 0.6221], ["Sm", 0.8707, 0.0541, 0.8184], ["O", 0.6079, 0.5314, 0.6818], ["O", 0.7399, 0.0575, 0.8558], ["O", 0.3321, 0.1562, 0.9606], ["O", 0.445, 0.9981, 0.8345], ["Sm", 0.363, 0.782, 0.7128], ["Sm", 0.5522, 0.0661, 0.8744], ["O", 0.4893, 0.0152, 0.7326], ["O", 0.9789, 0.9726, 0.6247], ["O", 0.6618, 0.9939, 0.9077], ["O", 0.8477, 0.4801, 0.6801], ["O", 0.1546, 0.8419, 0.6212], ["O", 0.1503, 0.815, 0.9577], ["O", 0.0277, 0.5158, 0.6242], ["O", 0.04, 0.3561, 0.6724], ["O", 0.0785, 0.1508, 0.7959], ["O", 0.5921, 0.3949, 0.7297], ["Nb", 0.673, 0.9885, 0.6502], ["O", 0.5139, 0.512, 0.9621], ["Sm", 0.1812, 0.2121, 0.8803], ["Sm", 0.6914, 0.8309, 0.7612], ["Sm", 0.7058, 0.7147, 0.6486], ["O", 0.6805, 0.002, 0.7857], ["O", 0.935, 0.9878, 0.8566], ["O", 0.3651, 0.8746, 0.8917], ["Sm", 0.9413, 0.4697, 0.7703], ["Sm", 0.309, 0.1243, 0.7201], ["O", 0.6915, 0.5223, 0.9119], ["Sm", 0.4603, 0.8178, 0.9303], ["O", 0.7059, 0.1471, 0.6748], ["O", 0.04, 0.6458, 0.8837], ["O", 0.1045, 0.0153, 0.7436]]}, "definitions": "The barrier for holes is the channel's valence edge less the insulator's, and that for electrons is the insulator's conduction edge less the channel's. By our own rule, the glass's valence edge passes over one filled level for every 20 anions, which in oxides usually puts it 0.2 to 0.7 eV under the highest, and with nitrogen can put it further. Its conduction edge passes over up to as many empty levels that are spread over fewer than ten atoms.", "run_times": ["r²SCAN and HSE06 on the channel's crystal in our DFT code (4 atoms): 11 s on 16 vCPUs (Intel Xeon).", "melt, quench and vibrations of the glass with PET-MAD, 6 runs (99 atoms): 1,096 to 3,102 s each on 4 vCPUs (AMD EPYC, Intel Xeon).", "r²SCAN relaxation of the glass in our DFT code, 6 runs (99 atoms): 190 to 900 s each on 16 vCPUs (AMD EPYC, Intel Xeon).", "levels of the glass in our DFT code, once with HSE06 and twice with dielectric-dependent PBE0, 6 runs (99 atoms): 248 to 520 s each on 16 vCPUs (AMD EPYC, Intel Xeon).", "melt and quench of the insulator on the channel with PET-MAD, 10 runs (281 atoms): 1,235 to 3,147 s each on 16 vCPUs (AMD EPYC).", "r²SCAN relaxation of the stack in our DFT code, 10 runs (371 atoms): 451 to 1,126 s each on 16 vCPUs (AMD EPYC, Intel Xeon)."]}